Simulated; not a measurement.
{"formula": "BaYAuTeSe2", "space_group": "Cmcm", "property": "Seebeck coefficient against doping and temperature", "of": {"carriers": "holes"}, "method": {"name": "Boltzmann equation at a constant relaxation time, on r²SCAN's bands with spin–orbit coupling and without rVV10", "program": "The DFT code and BoltzTraP2 26.3.1", "known_error": "In our only tests with gaps over 1 eV in r²SCAN, on three oxides and TiCoSb, whose gaps reach 2.2 eV, it fell short of all 14 measured coefficients, typically by a third. Our checks add no k-points between the lines that a note describes, so a value can occasionally be off by several times what they show, above all where many bands cross near an edge, as in a supercell."}, "notes": ["Each mass is that of one parabolic band with as many holes and the same conductivity or Seebeck coefficient. Those are of the holes alone, and count the undoped crystal's own among them.", "While one sign of carrier conducts, the coefficient depends on how the relaxation time changes with energy, and not on its length. The second set of values has scattering in proportion to the density of states, which in doped crystals missed measurements by more, nearly always falling short, and sometimes had the wrong sign.", "The highest power factor is sought among the dopings of 10¹⁷ to 10²¹ per cm³ that give the coefficient the carriers' own sign, and leave the Fermi level within 0.5 eV of the gap.", "Doping only moves the Fermi level in the static crystal's bands, which is crude at 10²¹ per cm³. Phonon drag and polarons are left out, and whether the crystal can be so doped or so heated isn't calculated.", "The remaining notes are on the crystal's structure and ground state.", "Without spin–orbit coupling, a narrow gap in r²SCAN+rVV10 of a compound of Sb, Te, Hg or Tl can be too wide as well as too narrow."], "caution": "Some of these results are doubtful; see the notes after them.", "structure": {"cell": {"a": 4.258, "b": 14.599, "c": 11.135}, "sites": [["Ba", "4c", 0, 0.2262, 0.25], ["Y", "4a", 0, 0, 0], ["Au", "4c", 0, 0.5312, 0.25], ["Te", "4c", 0, 0.91, 0.25], ["Se", "8f", 0, 0.3692, 0.5547]], "relaxed_in": "r²SCAN+rVV10", "starting_structure": "a calculated one from the Open Quantum Materials Database"}, "values": {"net_doping_per_cm3": [1e+18, 1e+19, 1e+20, 1e+21], "seebeck_coefficient_microvolt_per_K": {"300 K": [470, 277, 110, 32], "600 K": [560, 363, 176, 58], "900 K": [589, 416, 224, 82]}, "seebeck_coefficient_with_scattering_by_density_of_states_microvolt_per_K": {"300 K": [400, 210, 76, 0], "600 K": [505, 309, 132, 11], "900 K": [544, 361, 172, 27]}, "seebeck_coefficient_by_axis_microvolt_per_K": {"a": {"300 K": [471, 278, 111, 27], "600 K": [560, 363, 174, 53], "900 K": [584, 413, 221, 78]}, "b": {"300 K": [404, 208, 36, 66], "600 K": [497, 301, 132, 121], "900 K": [330, 404, 241, 164]}, "c": {"300 K": [470, 277, 110, 39], "600 K": [562, 366, 179, 65], "900 K": [606, 421, 230, 84]}}, "conductivity_over_relaxation_time_1e18_per_ohm_m_s": {"300 K": [0.057, 0.56, 4.8, 29], "600 K": [0.047, 0.46, 4.3, 28], "900 K": [0.041, 0.4, 3.8, 27]}, "conductivity_over_relaxation_time_by_axis_1e18_per_ohm_m_s": {"a": {"300 K": [0.11, 1.1, 9.3, 50], "600 K": [0.089, 0.89, 8.2, 50], "900 K": [0.079, 0.76, 7.2, 48]}, "b": {"300 K": [0.0032, 0.029, 0.12, 0.9], "600 K": [0.0015, 0.014, 0.095, 0.92], "900 K": [0.0013, 0.01, 0.088, 1.0]}, "c": {"300 K": [0.059, 0.58, 5.1, 34], "600 K": [0.049, 0.48, 4.5, 33], "900 K": [0.044, 0.43, 4.1, 32]}}, "undoped_seebeck_coefficient_microvolt_per_K": {"600 K": 172, "900 K": 79}, "undoped_seebeck_coefficient_with_scattering_by_density_of_states_microvolt_per_K": {"600 K": 426, "900 K": 238}, "undoped_seebeck_coefficient_by_axis_microvolt_per_K": {"a": {"600 K": 129, "900 K": 33}, "b": {"600 K": -911, "900 K": -685}, "c": {"600 K": 503, "900 K": 354}}, "undoped_conductivity_over_relaxation_time_1e18_per_ohm_m_s": {"600 K": 0.00017, "900 K": 0.0099}, "undoped_conductivity_over_relaxation_time_by_axis_1e18_per_ohm_m_s": {"a": {"600 K": 0.00034, "900 K": 0.02}, "b": {"600 K": 3e-05, "900 K": 0.0018}, "c": {"600 K": 0.00014, "900 K": 0.0082}}, "undoped_carriers_of_each_sign_per_cm3": {"600 K": 2100000000000000.0, "900 K": 1.4e+17}, "fermi_level_below_the_valence_band_top_eV": {"300 K": [-0.07, -0.01, 0.08, 0.35], "600 K": [-0.21, -0.09, 0.05, 0.33], "900 K": [-0.37, -0.19, 0.0, 0.32]}, "conductivity_mass_in_electron_masses": {"300 K": [0.5, 0.51, 0.58, 0.99], "600 K": [0.6, 0.61, 0.66, 1.0], "900 K": [0.7, 0.71, 0.75, 1.0]}, "seebeck_mass_in_electron_masses": {"300 K": [0.83, 0.84, 0.87, 1.1], "600 K": [0.84, 0.84, 0.83, 0.99], "900 K": [0.85, 0.85, 0.85, 0.95]}, "highest_power_factor_over_relaxation_time_1e10_W_per_m_K2_s": {"300 K": 6.3, "600 K": 13, "900 K": 21}, "doping_at_that_power_factor_per_cm3": {"300 K": 5e+19, "600 K": 1e+20, "900 K": 3e+20}, "seebeck_coefficient_at_that_power_factor_microvolt_per_K": {"300 K": 150, "600 K": 164, "900 K": 156}, "gap_of_these_bands_eV": 1.09}, "ground_state": {"method": "r²SCAN+rVV10", "program": "dft", "energy_above_hull_meV_per_atom": 96, "magnetic_order": "none"}, "notes_on_the_results": {"notes": ["The undoped crystal's own electrons and holes change the coefficient by 10 μV/K or more up to 10¹⁸ per cm³ at 900 K, and the second set's often at heavier doping and lower temperature too. Those values hang on the gap, and on giving electrons and holes the same relaxation time. r²SCAN usually makes a gap too narrow. HSE06 gives these bands a gap of 1.43 eV.", "The bands have a gap of 1.09 eV, against a gap of 1.19 eV without spin–orbit coupling.", "Within 0.3 eV of their top, the valence bands have maxima at Γ (one valley) and at Γ (one valley, 0.28 eV lower).", "The sums count the calculated bands' states within 1.2 eV of the band edges, with BoltzTraP2's limit on the Fermi function's argument (fd._FD_XMAX) set to 60. For the second set, our script finds the mean squared velocity at each energy in bins of 0.005 meV, on up to eight randomly shifted k-meshes.", "BoltzTraP2 interpolated the bands from 286 k-points that symmetry leaves distinct, and misses further points near the edges by about 1 meV. The crystal's lattice planes lie up to 11.1 Å apart, so each k-point near a band edge was put on a line of 12 across the zone, at right angles to those planes. As a check, the sums were repeated with lines of half as many, and with a Fourier series that is smoother from one line to the next, each time with other random shifts. That changes the given tables of Seebeck coefficients and conductivities by 4% or less, with a coefficient's size taken as at least 86 μV/K and at most 500.", "The undoped values hang on the gap, and the coefficient above all on the assumption that electrons and holes have the same relaxation time. At 600 K they hold only for a perfect crystal, since a real one's defects can outnumber so few carriers. At 300 K so few carriers cross the gap that they aren't given.", "The values without an axis are for grains of all orientations side by side. It can conduct under 5% as well along b as it does at best, so the coefficient there is of little use, and a few carriers of the other sign can set it."]}, "run_times": {"this_property": ["r²SCAN single point, 2 runs (12 atoms): 9 s (24 k-points) and 18 s (120 k-points) on 4 vCPUs (AMD EPYC).", "r²SCAN single point with band energies, 4 runs (12 atoms, 24 k-points): from 12 s (bands at 8 k-points) to 26 s (bands at 52 k-points) on 4 vCPUs (AMD EPYC), summing to 72 s.", "r²SCAN+SOC single point with band energies, 3 runs (12 atoms, 24 k-points): from 16 s (bands at 58 k-points) to 56 s (bands at 71 k-points) on 16 vCPUs, summing to 99 s.", "r²SCAN+SOC single point with band energies (12 atoms, 24 k-points, bands at 159 k-points): 3.9 min on 16 vCPUs (Intel Xeon).", "BoltzTraP2, band interpolation and Boltzmann transport, 3 runs (12 atoms, 8 bands): from 7 s to 9 s (both of those: 286 irreducible k-points) on 4 vCPUs (Intel Xeon), summing to 24 s.", "BoltzTraP2, band interpolation and search for valleys (12 atoms, 8 bands, 133 irreducible k-points): 2 s on 4 vCPUs (AMD EPYC).", "Together these used 97 vCPU-minutes."]}}